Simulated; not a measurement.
{"series": "a molecule that takes the H off one passivated site (at H134, a dangling bond on Si, backed by two O and one Si) in a stack of SiO₂ on Si(001) (model 2), by the molecule", "what_changes": "the molecule", "about": "These values are gathered from the members' own records, and the series may have further members that aren't given here. A pair of members is compared in the methods that have both. The methods disagree on it if two put it in opposite orders, each by more than any stated margin, and it's otherwise too close to tell if one is within that margin. Signs are counted likewise. A percentage is null where the mean size is within the margin. Agreement between methods doesn't show that they're right.", "quantities": [{"quantity": "the barrier from the start, in eV", "methods_and_checks": [{"for": ["HCl", "HF"], "about": "Plane-wave PAW DFT, with waves that fade out about a cutoff of 510 eV and end at 561, the one k-point (¼, ¼, ¼) and 0.01 eV of Gaussian smearing. A learned potential proposed each route, and r²SCAN and HSE06 each relaxed its ends and its elastic band, unless a member's note says otherwise. The other hybrids are single points on HSE06's path, and the other functionals on r²SCAN's. Each member has its own lowest route, so the partner atoms can differ, as well as what the series changes. A route has a start and an end. Each is this route's own local minimum, with the reactants or the products side by side, and their lowest form can lie well under it. A site alone was relaxed once from the clean stack's structure, with no search for lower forms. Against 10 measured activation energies of H₂'s reaction with dangling bonds and of the H's loss, with zero-point terms, HSE06 was 0.35 eV off on average (16% of their size). That missed our marks, but beat predicting no change between like cases. The others' mean misses were: HISS 0.36 eV (17%), r²SCAN 0.39 eV (18%). At the Si and Ge of a channel, its barriers counted from H₂ in the gas were on average 0.33 eV too low (21%), and its energies to free an H atom 0.48 eV too high (18%). Some of the measured barriers count from H₂ dissolved in the oxide, which could move that first error by 0.1 eV (6%) either way. Those are all in Si, SiGe, SiC or SiO₂, and no other material's, passivant's or step's energy was checked."}, {"for": ["H₂", "H₂O", "H₂S", "NH₃"], "about": "Plane-wave PAW DFT, with waves that fade out about a cutoff of 510 eV and end at 561, the one k-point (¼, ¼, ¼) and 0.01 eV of Gaussian smearing. A learned potential proposed each route, and r²SCAN and HSE06 each relaxed its ends and its elastic band, unless a member's note says otherwise. The other hybrids are single points on HSE06's path, and the other functionals on r²SCAN's. Each member has its own lowest route, so the partner atoms can differ, as well as what the series changes. A route has a start and an end. Each is this route's own local minimum, with the reactants or the products side by side, and their lowest form can lie well under it. Against 10 measured activation energies of H₂'s reaction with dangling bonds and of the H's loss, with zero-point terms, HSE06 was 0.35 eV off on average (16% of their size). That missed our marks, but beat predicting no change between like cases. The others' mean misses were: HISS 0.36 eV (17%), r²SCAN 0.39 eV (18%). At the Si and Ge of a channel, its barriers counted from H₂ in the gas were on average 0.33 eV too low (21%), and its energies to free an H atom 0.48 eV too high (18%). Some of the measured barriers count from H₂ dissolved in the oxide, which could move that first error by 0.1 eV (6%) either way. Those are all in Si, SiGe, SiC or SiO₂, and no other material's, passivant's or step's energy was checked."}], "members": [{"member": "HCl", "HSE06": 1.54, "HISS": 1.7, "r²SCAN": 1.44, "r²SCAN+rVV10": 1.43, "RPBE": 1.44}, {"member": "HF", "note": "In r²SCAN another route's start, with the reactants placed otherwise, lies 0.21 eV under this one's, so the barrier from there is that much higher.", "HSE06": 1.3, "HISS": 1.38, "r²SCAN": 1.14, "r²SCAN+rVV10": 1.12, "RPBE": 1.26}, {"member": "H₂", "HSE06": 2.29, "HISS": 2.45, "r²SCAN": 2.24, "r²SCAN+rVV10": 2.23, "RPBE": 2.28}, {"member": "H₂O", "note": "In r²SCAN another route's end, with the products placed otherwise, lies 0.94 eV under this one's, so the barrier from there is that much higher.", "HSE06": 1.57, "HISS": 1.69, "r²SCAN": 1.47, "r²SCAN+rVV10": 1.45, "RPBE": 1.57}, {"member": "H₂S", "HSE06": 1.74, "HISS": 1.97, "r²SCAN": 1.67, "r²SCAN+rVV10": 1.66, "RPBE": 1.56}, {"member": "NH₃", "HSE06": 1.32, "HISS": 1.47, "r²SCAN": 1.22, "r²SCAN+rVV10": 1.2, "RPBE": 1.29}], "agreement": {"margin": 0.05, "all methods": {"on_each_member's_sign": {"agree": 6, "disagree": 0}, "on_each_pair's_order": {"agree": 12, "disagree": 0, "too_close_to_tell": 3}}, "HISS against HSE06": {"on_each_member's_sign": {"agree": 6, "disagree": 0}, "on_each_pair's_order": {"agree": 13, "disagree": 0, "too_close_to_tell": 2}, "mean_difference": 0.15, "mean_absolute_difference_as_percent_of_the_mean_size": 9.2, "mean_absolute_difference_in_changes_between_members_as_percent_of_their_mean_size": 14.1}, "r²SCAN against HSE06": {"on_each_member's_sign": {"agree": 6, "disagree": 0}, "on_each_pair's_order": {"agree": 13, "disagree": 0, "too_close_to_tell": 2}, "mean_difference": -0.0967, "mean_absolute_difference_as_percent_of_the_mean_size": 5.9, "mean_absolute_difference_in_changes_between_members_as_percent_of_their_mean_size": 10.3}, "r²SCAN+rVV10 against HSE06": {"on_each_member's_sign": {"agree": 6, "disagree": 0}, "on_each_pair's_order": {"agree": 13, "disagree": 0, "too_close_to_tell": 2}, "mean_difference": -0.112, "mean_absolute_difference_as_percent_of_the_mean_size": 6.9, "mean_absolute_difference_in_changes_between_members_as_percent_of_their_mean_size": 11.7}, "RPBE against HSE06": {"on_each_member's_sign": {"agree": 6, "disagree": 0}, "on_each_pair's_order": {"agree": 12, "disagree": 0, "too_close_to_tell": 3}, "mean_difference": -0.06, "mean_absolute_difference_as_percent_of_the_mean_size": 3.7, "mean_absolute_difference_in_changes_between_members_as_percent_of_their_mean_size": 18.9}}}, {"quantity": "the reverse barrier, in eV", "methods_and_checks": [{"for": ["HCl", "HF"], "about": "Plane-wave PAW DFT, with waves that fade out about a cutoff of 510 eV and end at 561, the one k-point (¼, ¼, ¼) and 0.01 eV of Gaussian smearing. A learned potential proposed each route, and r²SCAN and HSE06 each relaxed its ends and its elastic band, unless a member's note says otherwise. The other hybrids are single points on HSE06's path, and the other functionals on r²SCAN's. Each member has its own lowest route, so the partner atoms can differ, as well as what the series changes. A route has a start and an end. Each is this route's own local minimum, with the reactants or the products side by side, and their lowest form can lie well under it. A site alone was relaxed once from the clean stack's structure, with no search for lower forms. Against 10 measured activation energies of H₂'s reaction with dangling bonds and of the H's loss, with zero-point terms, HSE06 was 0.35 eV off on average (16% of their size). That missed our marks, but beat predicting no change between like cases. The others' mean misses were: HISS 0.36 eV (17%), r²SCAN 0.39 eV (18%). At the Si and Ge of a channel, its barriers counted from H₂ in the gas were on average 0.33 eV too low (21%), and its energies to free an H atom 0.48 eV too high (18%). Some of the measured barriers count from H₂ dissolved in the oxide, which could move that first error by 0.1 eV (6%) either way. Those are all in Si, SiGe, SiC or SiO₂, and no other material's, passivant's or step's energy was checked."}, {"for": ["H₂", "H₂O", "H₂S", "NH₃"], "about": "Plane-wave PAW DFT, with waves that fade out about a cutoff of 510 eV and end at 561, the one k-point (¼, ¼, ¼) and 0.01 eV of Gaussian smearing. A learned potential proposed each route, and r²SCAN and HSE06 each relaxed its ends and its elastic band, unless a member's note says otherwise. The other hybrids are single points on HSE06's path, and the other functionals on r²SCAN's. Each member has its own lowest route, so the partner atoms can differ, as well as what the series changes. A route has a start and an end. Each is this route's own local minimum, with the reactants or the products side by side, and their lowest form can lie well under it. Against 10 measured activation energies of H₂'s reaction with dangling bonds and of the H's loss, with zero-point terms, HSE06 was 0.35 eV off on average (16% of their size). That missed our marks, but beat predicting no change between like cases. The others' mean misses were: HISS 0.36 eV (17%), r²SCAN 0.39 eV (18%). At the Si and Ge of a channel, its barriers counted from H₂ in the gas were on average 0.33 eV too low (21%), and its energies to free an H atom 0.48 eV too high (18%). Some of the measured barriers count from H₂ dissolved in the oxide, which could move that first error by 0.1 eV (6%) either way. Those are all in Si, SiGe, SiC or SiO₂, and no other material's, passivant's or step's energy was checked."}], "members": [{"member": "HCl", "HSE06": 1.43, "HISS": 1.58, "r²SCAN": 1.39, "r²SCAN+rVV10": 1.4, "RPBE": 1.26}, {"member": "HF", "note": "In r²SCAN another route's start, with the reactants placed otherwise, lies 0.21 eV under this one's, so the barrier from there is that much higher.", "HSE06": 2.66, "HISS": 2.79, "r²SCAN": 2.6, "r²SCAN+rVV10": 2.58, "RPBE": 2.64}, {"member": "H₂", "HSE06": 2.4, "HISS": 2.54, "r²SCAN": 2.35, "r²SCAN+rVV10": 2.34, "RPBE": 2.48}, {"member": "H₂O", "note": "In r²SCAN another route's end, with the products placed otherwise, lies 0.94 eV under this one's, so the barrier from there is that much higher.", "HSE06": 1.41, "HISS": 1.59, "r²SCAN": 1.42, "r²SCAN+rVV10": 1.42, "RPBE": 1.23}, {"member": "H₂S", "HSE06": 1.35, "HISS": 1.55, "r²SCAN": 1.31, "r²SCAN+rVV10": 1.31, "RPBE": 1.15}, {"member": "NH₃", "HSE06": 0.8, "HISS": 0.98, "r²SCAN": 0.77, "r²SCAN+rVV10": 0.76, "RPBE": 0.62}], "agreement": {"margin": 0.05, "all methods": {"on_each_member's_sign": {"agree": 6, "disagree": 0}, "on_each_pair's_order": {"agree": 12, "disagree": 0, "too_close_to_tell": 3}}, "HISS against HSE06": {"on_each_member's_sign": {"agree": 6, "disagree": 0}, "on_each_pair's_order": {"agree": 12, "disagree": 0, "too_close_to_tell": 3}, "mean_difference": 0.163, "mean_absolute_difference_as_percent_of_the_mean_size": 9.8, "mean_absolute_difference_in_changes_between_members_as_percent_of_their_mean_size": 4.0}, "r²SCAN against HSE06": {"on_each_member's_sign": {"agree": 6, "disagree": 0}, "on_each_pair's_order": {"agree": 14, "disagree": 0, "too_close_to_tell": 1}, "mean_difference": -0.035, "mean_absolute_difference_as_percent_of_the_mean_size": 2.3, "mean_absolute_difference_in_changes_between_members_as_percent_of_their_mean_size": 3.3}, "r²SCAN+rVV10 against HSE06": {"on_each_member's_sign": {"agree": 6, "disagree": 0}, "on_each_pair's_order": {"agree": 14, "disagree": 0, "too_close_to_tell": 1}, "mean_difference": -0.04, "mean_absolute_difference_as_percent_of_the_mean_size": 2.6, "mean_absolute_difference_in_changes_between_members_as_percent_of_their_mean_size": 4.3}, "RPBE against HSE06": {"on_each_member's_sign": {"agree": 6, "disagree": 0}, "on_each_pair's_order": {"agree": 14, "disagree": 0, "too_close_to_tell": 1}, "mean_difference": -0.112, "mean_absolute_difference_as_percent_of_the_mean_size": 8.3, "mean_absolute_difference_in_changes_between_members_as_percent_of_their_mean_size": 15.2}}}, {"quantity": "the reaction energy, in eV", "methods_and_checks": [{"for": ["HCl", "HF"], "about": "Plane-wave PAW DFT, with waves that fade out about a cutoff of 510 eV and end at 561, the one k-point (¼, ¼, ¼) and 0.01 eV of Gaussian smearing. A learned potential proposed each route, and r²SCAN and HSE06 each relaxed its ends and its elastic band, unless a member's note says otherwise. The other hybrids are single points on HSE06's path, and the other functionals on r²SCAN's. Each member has its own lowest route, so the partner atoms can differ, as well as what the series changes. A route has a start and an end. Each is this route's own local minimum, with the reactants or the products side by side, and their lowest form can lie well under it. A site alone was relaxed once from the clean stack's structure, with no search for lower forms. Against 10 measured activation energies of H₂'s reaction with dangling bonds and of the H's loss, with zero-point terms, HSE06 was 0.35 eV off on average (16% of their size). That missed our marks, but beat predicting no change between like cases. The others' mean misses were: HISS 0.36 eV (17%), r²SCAN 0.39 eV (18%). At the Si and Ge of a channel, its barriers counted from H₂ in the gas were on average 0.33 eV too low (21%), and its energies to free an H atom 0.48 eV too high (18%). Some of the measured barriers count from H₂ dissolved in the oxide, which could move that first error by 0.1 eV (6%) either way. Those are all in Si, SiGe, SiC or SiO₂, and no other material's, passivant's or step's energy was checked."}, {"for": ["H₂", "H₂O", "H₂S", "NH₃"], "about": "Plane-wave PAW DFT, with waves that fade out about a cutoff of 510 eV and end at 561, the one k-point (¼, ¼, ¼) and 0.01 eV of Gaussian smearing. A learned potential proposed each route, and r²SCAN and HSE06 each relaxed its ends and its elastic band, unless a member's note says otherwise. The other hybrids are single points on HSE06's path, and the other functionals on r²SCAN's. Each member has its own lowest route, so the partner atoms can differ, as well as what the series changes. A route has a start and an end. Each is this route's own local minimum, with the reactants or the products side by side, and their lowest form can lie well under it. Against 10 measured activation energies of H₂'s reaction with dangling bonds and of the H's loss, with zero-point terms, HSE06 was 0.35 eV off on average (16% of their size). That missed our marks, but beat predicting no change between like cases. The others' mean misses were: HISS 0.36 eV (17%), r²SCAN 0.39 eV (18%). At the Si and Ge of a channel, its barriers counted from H₂ in the gas were on average 0.33 eV too low (21%), and its energies to free an H atom 0.48 eV too high (18%). Some of the measured barriers count from H₂ dissolved in the oxide, which could move that first error by 0.1 eV (6%) either way. Those are all in Si, SiGe, SiC or SiO₂, and no other material's, passivant's or step's energy was checked."}], "members": [{"member": "HCl", "HSE06": 0.11, "HISS": 0.11, "r²SCAN": 0.05, "r²SCAN+rVV10": 0.04, "RPBE": 0.19}, {"member": "HF", "note": "In r²SCAN another route's start, with the reactants placed otherwise, lies 0.21 eV under this one's, so the barrier from there is that much higher.", "HSE06": -1.36, "HISS": -1.41, "r²SCAN": -1.46, "r²SCAN+rVV10": -1.46, "RPBE": -1.38}, {"member": "H₂", "HSE06": -0.11, "HISS": -0.1, "r²SCAN": -0.11, "r²SCAN+rVV10": -0.11, "RPBE": -0.2}, {"member": "H₂O", "note": "In r²SCAN another route's end, with the products placed otherwise, lies 0.94 eV under this one's, so the barrier from there is that much higher.", "HSE06": 0.16, "HISS": 0.1, "r²SCAN": 0.05, "r²SCAN+rVV10": 0.03, "RPBE": 0.34}, {"member": "H₂S", "HSE06": 0.38, "HISS": 0.43, "r²SCAN": 0.37, "r²SCAN+rVV10": 0.36, "RPBE": 0.41}, {"member": "NH₃", "HSE06": 0.51, "HISS": 0.49, "r²SCAN": 0.46, "r²SCAN+rVV10": 0.44, "RPBE": 0.67}], "agreement": {"margin": 0.05, "all methods": {"on_each_member's_sign": {"agree": 4, "disagree": 0, "too_close_to_tell": 2}, "on_each_pair's_order": {"agree": 14, "disagree": 0, "too_close_to_tell": 1}}, "HISS against HSE06": {"on_each_member's_sign": {"agree": 6, "disagree": 0}, "on_each_pair's_order": {"agree": 14, "disagree": 0, "too_close_to_tell": 1}, "mean_difference": -0.0117, "mean_absolute_difference_as_percent_of_the_mean_size": 7.2, "mean_absolute_difference_in_changes_between_members_as_percent_of_their_mean_size": 6.9}, "r²SCAN against HSE06": {"on_each_member's_sign": {"agree": 4, "disagree": 0, "too_close_to_tell": 2}, "on_each_pair's_order": {"agree": 14, "disagree": 0, "too_close_to_tell": 1}, "mean_difference": -0.055, "mean_absolute_difference_as_percent_of_the_mean_size": 12.5, "mean_absolute_difference_in_changes_between_members_as_percent_of_their_mean_size": 7.6}, "r²SCAN+rVV10 against HSE06": {"on_each_member's_sign": {"agree": 4, "disagree": 0, "too_close_to_tell": 2}, "on_each_pair's_order": {"agree": 14, "disagree": 0, "too_close_to_tell": 1}, "mean_difference": -0.065, "mean_absolute_difference_as_percent_of_the_mean_size": 14.8, "mean_absolute_difference_in_changes_between_members_as_percent_of_their_mean_size": 8.2}, "RPBE against HSE06": {"on_each_member's_sign": {"agree": 6, "disagree": 0}, "on_each_pair's_order": {"agree": 14, "disagree": 0, "too_close_to_tell": 1}, "mean_difference": 0.0567, "mean_absolute_difference_as_percent_of_the_mean_size": 21.3, "mean_absolute_difference_in_changes_between_members_as_percent_of_their_mean_size": 17.8}}}, {"quantity": "the top's height over the separated reactants, with the site neutral, any molecule in the gas and any carrier at the band edge of Si, in eV", "methods_and_checks": [{"for": ["HCl", "HF"], "about": "Plane-wave PAW DFT, with waves that fade out about a cutoff of 510 eV and end at 561, the one k-point (¼, ¼, ¼) and 0.01 eV of Gaussian smearing. A learned potential proposed each route, and r²SCAN and HSE06 each relaxed its ends and its elastic band, unless a member's note says otherwise. The other hybrids are single points on HSE06's path, and the other functionals on r²SCAN's. Each member has its own lowest route, so the partner atoms can differ, as well as what the series changes. A route has a start and an end. Each is this route's own local minimum, with the reactants or the products side by side, and their lowest form can lie well under it. A site alone was relaxed once from the clean stack's structure, with no search for lower forms. Against 10 measured activation energies of H₂'s reaction with dangling bonds and of the H's loss, with zero-point terms, HSE06 was 0.35 eV off on average (16% of their size). That missed our marks, but beat predicting no change between like cases. The others' mean misses were: HISS 0.36 eV (17%), r²SCAN 0.39 eV (18%). At the Si and Ge of a channel, its barriers counted from H₂ in the gas were on average 0.33 eV too low (21%), and its energies to free an H atom 0.48 eV too high (18%). Some of the measured barriers count from H₂ dissolved in the oxide, which could move that first error by 0.1 eV (6%) either way. Those are all in Si, SiGe, SiC or SiO₂, and no other material's, passivant's or step's energy was checked."}, {"for": ["H₂", "H₂O", "H₂S", "NH₃"], "about": "Plane-wave PAW DFT, with waves that fade out about a cutoff of 510 eV and end at 561, the one k-point (¼, ¼, ¼) and 0.01 eV of Gaussian smearing. A learned potential proposed each route, and r²SCAN and HSE06 each relaxed its ends and its elastic band, unless a member's note says otherwise. The other hybrids are single points on HSE06's path, and the other functionals on r²SCAN's. Each member has its own lowest route, so the partner atoms can differ, as well as what the series changes. A route has a start and an end. Each is this route's own local minimum, with the reactants or the products side by side, and their lowest form can lie well under it. Against 10 measured activation energies of H₂'s reaction with dangling bonds and of the H's loss, with zero-point terms, HSE06 was 0.35 eV off on average (16% of their size). That missed our marks, but beat predicting no change between like cases. The others' mean misses were: HISS 0.36 eV (17%), r²SCAN 0.39 eV (18%). At the Si and Ge of a channel, its barriers counted from H₂ in the gas were on average 0.33 eV too low (21%), and its energies to free an H atom 0.48 eV too high (18%). Some of the measured barriers count from H₂ dissolved in the oxide, which could move that first error by 0.1 eV (6%) either way. Those are all in Si, SiGe, SiC or SiO₂, and no other material's, passivant's or step's energy was checked."}], "members": [{"member": "HCl", "HSE06": 1.65, "HISS": 1.75, "r²SCAN": 1.33, "r²SCAN+rVV10": 1.06, "RPBE": 1.93}, {"member": "HF", "note": "In r²SCAN another route's start, with the reactants placed otherwise, lies 0.21 eV under this one's, so the barrier from there is that much higher.", "HSE06": 1.42, "HISS": 1.47, "r²SCAN": 1.1, "r²SCAN+rVV10": 0.94, "RPBE": 1.61}, {"member": "H₂", "HSE06": 2.41, "HISS": 2.54, "r²SCAN": 2.32, "r²SCAN+rVV10": 2.22, "RPBE": 2.58}, {"member": "H₂O", "note": "In r²SCAN another route's end, with the products placed otherwise, lies 0.94 eV under this one's, so the barrier from there is that much higher.", "HSE06": 1.46, "HISS": 1.56, "r²SCAN": 1.21, "r²SCAN+rVV10": 1.01, "RPBE": 1.7}, {"member": "H₂S", "HSE06": 1.98, "HISS": 2.13, "r²SCAN": 1.64, "r²SCAN+rVV10": 1.31, "RPBE": 2.3}, {"member": "NH₃", "HSE06": 1.31, "HISS": 1.42, "r²SCAN": 1.03, "r²SCAN+rVV10": 0.77, "RPBE": 1.61}], "agreement": {"margin": 0.05, "all methods": {"on_each_member's_sign": {"agree": 6, "disagree": 0}, "on_each_pair's_order": {"agree": 12, "disagree": 0, "too_close_to_tell": 3}}, "HISS against HSE06": {"on_each_member's_sign": {"agree": 6, "disagree": 0}, "on_each_pair's_order": {"agree": 13, "disagree": 0, "too_close_to_tell": 2}, "mean_difference": 0.107, "mean_absolute_difference_as_percent_of_the_mean_size": 6.3, "mean_absolute_difference_in_changes_between_members_as_percent_of_their_mean_size": 8.1}, "r²SCAN against HSE06": {"on_each_member's_sign": {"agree": 6, "disagree": 0}, "on_each_pair's_order": {"agree": 14, "disagree": 0, "too_close_to_tell": 1}, "mean_difference": -0.267, "mean_absolute_difference_as_percent_of_the_mean_size": 15.6, "mean_absolute_difference_in_changes_between_members_as_percent_of_their_mean_size": 20.4}, "r²SCAN+rVV10 against HSE06": {"on_each_member's_sign": {"agree": 6, "disagree": 0}, "on_each_pair's_order": {"agree": 13, "disagree": 0, "too_close_to_tell": 2}, "mean_difference": -0.487, "mean_absolute_difference_as_percent_of_the_mean_size": 28.5, "mean_absolute_difference_in_changes_between_members_as_percent_of_their_mean_size": 39.1}, "RPBE against HSE06": {"on_each_member's_sign": {"agree": 6, "disagree": 0}, "on_each_pair's_order": {"agree": 13, "disagree": 0, "too_close_to_tell": 2}, "mean_difference": 0.25, "mean_absolute_difference_as_percent_of_the_mean_size": 14.7, "mean_absolute_difference_in_changes_between_members_as_percent_of_their_mean_size": 15.2}}}, {"quantity": "the reaction energy between the separated reactants and products, in eV", "methods_and_checks": ["Plane-wave PAW DFT, with waves that fade out about a cutoff of 510 eV and end at 561, the one k-point (¼, ¼, ¼) and 0.01 eV of Gaussian smearing. A learned potential proposed each route, and r²SCAN and HSE06 each relaxed its ends and its elastic band, unless a member's note says otherwise. The other hybrids are single points on HSE06's path, and the other functionals on r²SCAN's. Each member has its own lowest route, so the partner atoms can differ, as well as what the series changes. A route has a start and an end. Each is this route's own local minimum, with the reactants or the products side by side, and their lowest form can lie well under it. A site alone was relaxed once from the clean stack's structure, with no search for lower forms. Against 10 measured activation energies of H₂'s reaction with dangling bonds and of the H's loss, with zero-point terms, HSE06 was 0.35 eV off on average (16% of their size). That missed our marks, but beat predicting no change between like cases. The others' mean misses were: HISS 0.36 eV (17%), r²SCAN 0.39 eV (18%). At the Si and Ge of a channel, its barriers counted from H₂ in the gas were on average 0.33 eV too low (21%), and its energies to free an H atom 0.48 eV too high (18%). Some of the measured barriers count from H₂ dissolved in the oxide, which could move that first error by 0.1 eV (6%) either way. Those are all in Si, SiGe, SiC or SiO₂, and no other material's, passivant's or step's energy was checked."], "members": [{"member": "HCl", "HSE06": -0.54, "HISS": -0.56, "r²SCAN": -0.76, "r²SCAN+rVV10": -0.94, "RPBE": -0.36}, {"member": "HF", "note": "In r²SCAN another route's start, with the reactants placed otherwise, lies 0.21 eV under this one's, so the barrier from there is that much higher.", "HSE06": -1.26, "HISS": -1.32, "r²SCAN": -1.47, "r²SCAN+rVV10": -1.52, "RPBE": -1.17}], "agreement": {"margin": 0.05, "all methods": {"on_each_member's_sign": {"agree": 2, "disagree": 0}, "on_each_pair's_order": {"agree": 1, "disagree": 0}}, "HISS against HSE06": {"on_each_member's_sign": {"agree": 2, "disagree": 0}, "on_each_pair's_order": {"agree": 1, "disagree": 0}, "mean_difference": -0.04, "mean_absolute_difference_as_percent_of_the_mean_size": 4.4, "mean_absolute_difference_in_changes_between_members_as_percent_of_their_mean_size": 5.6}, "r²SCAN against HSE06": {"on_each_member's_sign": {"agree": 2, "disagree": 0}, "on_each_pair's_order": {"agree": 1, "disagree": 0}, "mean_difference": -0.215, "mean_absolute_difference_as_percent_of_the_mean_size": 23.9, "mean_absolute_difference_in_changes_between_members_as_percent_of_their_mean_size": 1.4}, "r²SCAN+rVV10 against HSE06": {"on_each_member's_sign": {"agree": 2, "disagree": 0}, "on_each_pair's_order": {"agree": 1, "disagree": 0}, "mean_difference": -0.33, "mean_absolute_difference_as_percent_of_the_mean_size": 36.7, "mean_absolute_difference_in_changes_between_members_as_percent_of_their_mean_size": 19.4}, "RPBE against HSE06": {"on_each_member's_sign": {"agree": 2, "disagree": 0}, "on_each_pair's_order": {"agree": 1, "disagree": 0}, "mean_difference": 0.135, "mean_absolute_difference_as_percent_of_the_mean_size": 15.0, "mean_absolute_difference_in_changes_between_members_as_percent_of_their_mean_size": 12.5}}}]}